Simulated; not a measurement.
{"formula": "TiNi4P2", "space_group": "P4_2/mnm", "property": "optical response and colour of a metal", "method": {"name": "r²SCAN", "program": "dft", "known_error": "In our tests on 21 metals, its reflectance near 633 nm missed the measured one by 4 percentage points in the median, but by 19 to 28 in copper, TiN and AuAl₂, and in an earlier test by 38 in VN."}, "notes": ["The spectrum is that of independent particles, without local fields or spin–orbit coupling. The free electrons' damping isn't calculated, but taken as 0.1 eV. The transitions between bands are smeared by 0.1 eV, and their lifetimes, which would smooth peaks and dips, are left out.", "A reflectance is a flat surface's at normal incidence, and the colour is that of its mirror reflection in daylight. They and ε are means over polarisations. The film is free-standing and has that mean ε, and the sunlight is AM1.5G. The sphere is far smaller than the wavelength, and a value for a range is a mean over photon energy.", "These are the figures of the magnetic order that is given, and can change much with that order. The plasma energy and colour can be far off if the moments are false.", "The lowest plasmon is taken as the first energy at which ε₁ rises through zero with an ε₂ under 2, or under 5 if that zero is sharp. The strongest peak of energy loss can lie far higher. Over 8 eV ε₁ often grazes zero, so the plasmon can be many eV wide, and another zero could have counted. Its energy hasn't been tested against measurement."], "caution": "The crystal's structure or ground state is in some doubt; see the notes after the results.", "structure": {"cell": {"a": 6.785, "c": 3.506}, "sites": [["Ti", "2a", 0, 0, 0], ["Ni", "8i", 0.1694, 0.581, 0], ["P", "4f", 0.2778, 0.2778, 0]], "relaxed_in": "r²SCAN", "starting_structure": "a calculated one, made by putting other elements into a structure from the Materials Project or the Crystallography Open Database and relaxing it with the learned potential PET-OMat"}, "values": {"unscreened_plasma_energy_of_free_electrons_eV": 3.08, "least_unscreened_plasma_energy_over_polarisations_eV": 2.87, "polarisation_of_plasmon_and_onset": "along c", "lowest_plasmon_eV": 20.06, "interband_onset_eV": null, "reflectance_percent": {"450 nm": 46, "550 nm": 49, "633 nm": 50, "650 nm": 51}, "permittivity_at_633_nm": {"ε1": -0.1, "ε2": 16}, "interband_ε2": {"0.5 eV": 74, "0.75 eV": 65, "1 eV": 36, "1.25 eV": 28, "1.5 eV": 22, "2 eV": 16, "3 eV": 14, "5 eV": 7.3}, "plasmonic_quality_−ε1/ε2_at_633_nm": 0.01, "colour_CIELAB": {"L*": 75, "a*": -1, "b*": 2, "C*": 2}, "sunlight_absorbed_by_an_opaque_piece_percent": 43, "daylight_through_a_10_nm_film_percent": 28, "width_of_hyperbolic_range_eV": 0.0, "absorption_of_a_small_sphere_in_water_um2_per_um3": {"400 to 700 nm": 16, "700 to 1350 nm": 5.9}, "mean_interband_ε2_from_800_to_2500_nm": 43}, "ground_state": {"method": "r²SCAN", "program": "dft", "energy_above_hull_meV_per_atom": 15, "magnetic_order": "ferromagnetic"}, "notes_on_the_results": {"notes": ["The free electrons' plasma energy is 3.08 eV (2.9 across c and 3.5 along c). The plasmon is given for light polarised along c, where the crystal conducts best. That polarisation's ε₁ first rises through zero at 2.11 eV, but with an ε₂ of 18 that is too damped to count as a plasmon. The lowest zero that is sharp, or has little loss, is the plasmon at 20.06 eV.", "For light polarised along c, the ε₂ of the transitions between bands is already over 1 at 0.3 eV, the lowest energy that is looked at, so no onset is given. A clear window, in which it stays under 1 just above the plasmon, is looked for only where the plasmon lies under 5 eV.", "At 633 nm, depending on the polarisation, it reflects 49% across c and 52% along c, a contrast of 3 points.", "The absorption of a small sphere of it in water has no strong, clear peak between 0.5 and 5 eV, but rises to 55 μm² per μm³ by 5 eV. The sphere's plasmon needs ε₁ near −3.5 and a small ε₂.", "From 2.86 eV to 3.33 eV, ε₁ is negative for one polarisation and positive for another, and that is the widest of several such stretches. But to count as hyperbolic it has to be larger in size than ε₂ in both, and no such range is 0.05 eV wide. Within that stretch it comes nearest at 2.92 eV, where ε is 1.4 + 14i across c and −1.8 + 16i along c.", "The remaining notes are on the crystal's structure and ground state.", "DFT often gives a metal weak moments that the real one lacks, so this one's may not be real."]}, "run_times": {"this_property": ["r²SCAN single point with independent-particle optics (14 atoms, 576 k-points, 288-point k-mesh for the optics, 199 bands, k·p interpolation between the k-points, spin-polarised): 86 s on 16 vCPUs (AMD EPYC)."]}}